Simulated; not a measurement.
{"formula": "YNbGa", "space_group": "P4/nmm", "property": "optical response and colour of a metal", "method": {"name": "r²SCAN", "program": "dft", "known_error": "In our tests on 21 metals, its reflectance near 633 nm missed the measured one by 4 percentage points in the median, but by 19 to 28 in copper, TiN and AuAl₂, and in an earlier test by 38 in VN."}, "notes": ["The spectrum is that of independent particles, without local fields or spin–orbit coupling. The free electrons' damping isn't calculated, but taken as 0.1 eV. The transitions between bands are smeared by 0.1 eV, and their lifetimes, which would smooth peaks and dips, are left out.", "A reflectance is a flat surface's at normal incidence, and the colour is that of its mirror reflection in daylight. They and ε are means over polarisations. The film is free-standing and has that mean ε, and the sunlight is AM1.5G. The sphere is far smaller than the wavelength, and a value for a range is a mean over photon energy.", "The lowest plasmon is taken as the first energy at which ε₁ rises through zero with an ε₂ under 2, or under 5 if that zero is sharp. The strongest peak of energy loss can lie far higher. Over 8 eV ε₁ often grazes zero, so the plasmon can be many eV wide, and another zero could have counted. Its energy hasn't been tested against measurement."], "values": {"unscreened_plasma_energy_of_free_electrons_eV": 3.64, "least_unscreened_plasma_energy_over_polarisations_eV": 1.59, "polarisation_of_plasmon_and_onset": "across c", "lowest_plasmon_eV": 15.3, "interband_onset_eV": null, "reflectance_percent": {"450 nm": 50, "550 nm": 51, "633 nm": 53, "650 nm": 54}, "permittivity_at_633_nm": {"ε1": -0.44, "ε2": 18}, "interband_ε2": {"0.5 eV": 34, "0.75 eV": 24, "1 eV": 24, "1.25 eV": 33, "1.5 eV": 30, "2 eV": 18, "3 eV": 14, "5 eV": 6.3}, "plasmonic_quality_−ε1/ε2_at_633_nm": 0.02, "colour_CIELAB": {"L*": 77, "a*": 1, "b*": 2, "C*": 2}, "sunlight_absorbed_by_an_opaque_piece_percent": 44, "daylight_through_a_10_nm_film_percent": 26, "width_of_hyperbolic_range_eV": 0.07, "absorption_of_a_small_sphere_in_water_um2_per_um3": {"400 to 700 nm": 16, "700 to 1350 nm": 4.7}, "mean_interband_ε2_from_800_to_2500_nm": 28}, "structure": {"origin_choice": 2, "cell": {"a": 4.045, "c": 8.015}, "sites": [["Y", "2c", 0.25, 0.25, 0.3394], ["Nb", "2a", 0.75, 0.25, 0], ["Ga", "2c", 0.25, 0.25, 0.7534]], "relaxed_in": "r²SCAN", "starting_structure": "a calculated one from the Alexandria database"}, "ground_state": {"method": "r²SCAN", "program": "dft", "energy_above_hull_meV_per_atom": 33, "magnetic_order": "none"}, "notes_on_the_results": {"notes": ["The free electrons' plasma energy is 3.64 eV (4.3 across c and 1.6 along c). The plasmon is given for light polarised across c, where the crystal conducts best. That polarisation's ε₁ first rises through zero at 0.92 eV, but with an ε₂ of 23 that is too damped to count as a plasmon. The lowest zero that is sharp, or has little loss, is the plasmon at 15.30 eV.", "Up to 8 eV, the mean ε₂ of the transitions between bands has local peaks of 34 at 0.5 eV, 33 at 1.3 eV and 8.4 at 6.8 eV. For light polarised across c, the ε₂ of the transitions between bands is already over 1 at 0.3 eV, the lowest energy that is looked at, so no onset is given. A clear window, in which it stays under 1 just above the plasmon, is looked for only where the plasmon lies under 5 eV.", "At 633 nm, by axis, ε is 0.74 + 19i across c and −2.8 + 18i along c. Depending on the polarisation, it reflects 52% across c and 55% along c, a contrast of 3 points.", "Between 0.5 and 5 eV, a small sphere of it in water absorbs with its most prominent peak at 4.42 eV, where its cross-section for each volume is 67 μm² per μm³ and ε is −2.0 + 5.8i for the polarisation that absorbs most. The sphere's plasmon needs ε₁ near −3.5 and a small ε₂.", "From 0.34 eV to 0.41 eV the crystal is hyperbolic: ε₁ is negative for one polarisation and positive for another, and in both larger in size than ε₂. The loss matters least at 0.37 eV, where ε is −78 + 62i across c and 31 + 30i along c. Its lower end is set by the positive ε₁, and just beyond it ε is 29 + 29i along c. Its upper end is set by the positive ε₁, and just beyond it ε is 31 + 32i along c."]}, "run_times": {"this_property": ["r²SCAN single point with independent-particle optics (6 atoms, 486 k-points, 96 bands, k·p interpolation between the k-points): 55 s on 4 vCPUs (AMD EPYC)."]}}